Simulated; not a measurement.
{"formula": "Sc4As2PS", "space_group": "P2/m", "property": "electric field gradients and quadrupole couplings", "method": {"name": "r²SCAN", "program": "dft", "known_error": "In our tests on 74 crystals, 83 quadrupole couplings of various elements lay typically 10% from the measured ones, and within 25% four times in five, though small ones can be far off."}, "notes": ["The gradients are for atoms at rest. Vzz is the tensor's principal value of largest size. A coupling is the size of eQVzz/h, for the isotope's tabulated quadrupole moment Q (Stone, IAEA, INDC(NDS)-0833, 2021). A site's number counts its element's sites in the structure's order."], "caution": "Some of these results are doubtful; see the notes after them.", "structure": {"cell": {"a": 6.577, "b": 3.798, "c": 6.576, "beta": 109.43}, "sites": [["Sc", "2m", 0.2451, 0, 0.7442], ["Sc", "2n", 0.2471, 0.5, 0.2529], ["As", "1a", 0, 0, 0], ["As", "1e", 0.5, 0.5, 0], ["P", "1f", 0, 0.5, 0.5], ["S", "1g", 0.5, 0, 0.5]], "relaxed_in": "r²SCAN", "starting_structure": "a calculated one from the Alexandria database"}, "values": {"sites": {"Sc1": {"Vzz_1e21_V_per_m2": 1.45, "asymmetry": 0.0, "isotope": "45Sc", "quadrupole_coupling_size_MHz": 7.7, "highest_NQR_line_MHz": 1.65}, "Sc2": {"Vzz_1e21_V_per_m2": -1.52, "asymmetry": 0.11, "isotope": "45Sc", "quadrupole_coupling_size_MHz": 8.09, "highest_NQR_line_MHz": 1.73}, "As1": {"Vzz_1e21_V_per_m2": 0.41, "asymmetry": 0.68, "Vzz_axis": "at 46° to its shortest bond (to Sc)", "isotope": "75As", "quadrupole_coupling_size_MHz": 3.06, "highest_NQR_line_MHz": 1.64}, "As2": {"Vzz_1e21_V_per_m2": 0.57, "asymmetry": 0.11, "Vzz_axis": "along c", "isotope": "75As", "quadrupole_coupling_size_MHz": 4.27, "highest_NQR_line_MHz": 2.14}, "P": {"Vzz_1e21_V_per_m2": -0.28, "asymmetry": 0.95}, "S": {"Vzz_1e21_V_per_m2": 0.65, "asymmetry": 1.0, "isotope": "33S", "quadrupole_coupling_size_MHz": 1.09, "highest_NQR_line_MHz": 0.631}}}, "ground_state": {"method": "r²SCAN", "program": "dft", "energy_above_hull_meV_per_atom": 8, "magnetic_order": "none"}, "notes_on_the_results": {"notes": ["At As1, a coarser mesh of k-points changes the gradient by 14%.", "At As2, a coarser mesh of k-points changes the gradient by 15%.", "By Löwdin's projections, As1's p orbital along the axis of Vzz holds 1.39 electrons, and the two across it 1.38 each on average; As2's p orbital along the axis of Vzz holds 1.40 electrons, and the two across it 1.39 each on average. These counts move charge from anions to cations, so they compare only between sites with like neighbours, and to about 0.03 electron. In our tests an imbalance of under 0.2 electron followed the gradient poorly.", "At Sc1, Sc2, P and S, a coarser mesh of k-points may change the gradient by up to a quarter, or by 0.04 × 10²¹ V/m² where it is small.", "Where the asymmetry is near 1, Vzz's sign and axis say little."]}, "run_times": {"this_property": ["r²SCAN single point with electric field gradients, 2 runs (8 atoms): 18 s (1,170 k-points) and 32 s (2,574 k-points) on 16 vCPUs (AMD EPYC).", "r²SCAN single point (8 atoms, 616 k-points): 14 s on 16 vCPUs (AMD EPYC).", "Together these used 17 vCPU-minutes."]}}